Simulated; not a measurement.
{"formula": "AuSbO3", "space_group": "C2/m", "property": "point defect", "of": {"defect": "interstitial H"}, "method": {"name": "r²SCAN supercell at one k-point, searched from several starting structures in PBEsol, corrected for its size, and set against HSE06's band edges", "program": "VASP 6.6.1, with our DFT code for the band edges and the permittivity, and pydefect 0.10.1 for the correction", "known_error": "Hydrogen's levels were 0.07 eV from measured ones on average in eight semiconductors; formation energies were 0.5 eV off for Schottky and Frenkel pairs, nearly all in halides, and a like calculation of neutral oxygen vacancies was 0.8 eV off; those tests had no host whose gap r²SCAN closes."}, "notes": ["Charges from +1 to −1 were calculated, in a supercell of 60 atoms whose images lie 9.5 Å apart. There, at one mean-value k-point, away from Γ, VASP relaxed 13 defect structures with PBEsol, and then, with r²SCAN, the best at each charge that the defect held. A relaxation stops, often at its first step in the second functional, once it is predicted to gain under 4 meV more in the first or 8 meV in the second, and that gain is counted. One that runs out of steps may have up to 50 meV left. The size correction (after Kumagai and Oba) uses a static permittivity of 5.7 to 7.8 by axis, from our DFT code's perturbation theory with r²SCAN. That functional gives this crystal next to no gap, so the permittivity is a rough one, from a coarse k-mesh that avoids the points of high symmetry, and with the response to a field in HSE06.", "Steam and hydrogen's other gaseous compounds are counted only as solids at 0 K, so in a crystal that hydrogen reduces easily the true formation energy is higher.", "Only its likeliest places were calculated, so a lower one may have been missed. Only the nearest neighbours are listed, so longer bonds may be left out."], "caution": "Some of these results are doubtful; see the notes after them.", "structure": {"cell": {"a": 5.394, "b": 9.218, "c": 6.471, "beta": 105.76}, "sites": [["Au", "4g", 0, 0.1813, 0], ["Sb", "4h", 0, 0.34, 0.5], ["O", "4i", 0.4458, 0, 0.6832], ["O", "8j", 0.1294, 0.1893, 0.329]], "relaxed_in": "r²SCAN", "starting_structure": "a calculated one from the Open Quantum Materials Database"}, "values": {"host_band_gap_eV": 0.52, "stable_charges": [1, 0], "further_charges_may_be_stable": true, "transition_levels": [{"charges": "+1/0", "above_valence_band_eV": null, "below_conduction_band_eV": null}], "formation_energy_with_fermi_level_at_valence_band_top_eV": {"+1": 0.93, "0": null}, "formation_energy_with_fermi_level_in_mid_gap_eV": 1.19, "growth_for_these_energies": {"chemical_potentials_from_elements_at_0_K_eV": {"H": -1.45}, "in_equilibrium_with": ["the phases into which the crystal would decompose, in its place", "elemental Au", "solid Au₂O₃ from the Materials Project", "solid H₂O from the Materials Project"]}}, "ground_state": {"method": "r²SCAN", "program": "our DFT code", "energy_above_hull_meV_per_atom": 40, "magnetic_order": "none"}, "notes_on_the_results": {"notes": ["The perfect crystal gains by a distortion that a defect or a carrier set off in another calculation, so it is probably unstable at 0 K, and these numbers are for the undistorted form.", "Aligned by the mean electrostatic potential, HSE06's valence-band top lies 0.40 eV below r²SCAN's, and its conduction-band bottom 0.11 eV above r²SCAN's, whose gap is 0.01 eV with the supercell's settings. Since its bands meet or nearly do, r²SCAN's edges needn't be the same states as HSE06's, so whatever rests on them is rough. Spin–orbit coupling is left out, and may narrow that gap by up to a few tenths of an eV. Unless it is said below, a deep level stays put while those edges move, so its depth changes by that edge's shift.", "The level (+1/0) isn't settled: at a charge of 0, not every starting structure settled in the search for a distortion that traps its electron. It isn't known whether the defect can turn negative.", "At a charge of +1, it has 1 O at 0.98 Å.", "By these energies the crystal can't form from O₂ at 1000 K and 1 bar (−1.10 eV for O), so, of the growths that its competing phases allow, the one that needs the least of that gas is taken, whether or not it is the best. These energies put the crystal 40 meV per atom above its competing phases of other formulas, so it is taken as level with them, which narrows the chemical potentials' range or fixes them. From H₂ gas at 1000 K and 1 bar, whatever else that would form, H⁺ costs 0.20 eV with the Fermi level at the valence-band top.", "These further numbers aren't settled. A state at a charge of 0 isn't counted, since some of the charge is in a band. If it is counted, then by r²SCAN's own states, at +1, 0 and −1, (+1/0) lies 0.19 eV inside the conduction band. A carrier in a wide orbital is counted from its band edge there, and moves with it from r²SCAN to HSE06. The energy of so spread an electron depends on the cell. At its one k-point, the perfect crystal's lowest empty level lies 0.55 eV above the conduction-band bottom.", "These numbers aren't settled, and are only for information. With the Fermi level at the valence-band top, the formation energy came out at 1.20 eV or less at a charge of 0. A bound isn't a run's energy, but that of the next charge with a weakly bound carrier added.", "The remaining notes are on the crystal's structure and ground state.", "The ground state's bands, in r²SCAN, touch or overlap only slightly, and that functional can close a real gap."]}, "run_times": {"this_property": ["Our DFT code, r²SCAN single point, 2 runs (10 atoms): 5 s (63 k-points) and 9 s (245 k-points) on 4 vCPUs.", "Our DFT code, r²SCAN single point with band energies, 5 runs (10 atoms): from 8 s (180 k-points, bands at 27 k-points) to 2.7 min (180 k-points, bands at 1,373 k-points) on 4 vCPUs, summing to 3.4 min.", "Our DFT code, HSE06 single point with band energies, 2 runs (10 atoms, 100 k-points): 52 s (bands at 4 k-points) and 2.2 min (bands at 5 k-points) on 16 vCPUs.", "Our DFT code, r²SCAN DFPT permittivity and Born charges with their ground state (10 atoms, 48 k-points): 2.4 min on 4 vCPUs (AMD EPYC 9R45).", "Our DFT code, HSE06 DFPT permittivity and Born charges with their ground state (10 atoms, 48 k-points): 12 min on 16 vCPUs (AMD EPYC).", "Our DFT code, r²SCAN DFPT Γ-point phonons with their ground state (10 atoms, 48 k-points): 20 s on 16 vCPUs (AMD EPYC).", "pydefect, finite-size charge corrections, 14 runs: 2 s each on 4 vCPUs (Intel Xeon), summing to 28 s.", "Its runs, timed or not, include those on the perfect crystal, and any on an element, but not those behind its hull of competing phases."]}}